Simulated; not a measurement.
{"material": "amorphous SiO₂/largely crystalline HfO₂ with an oxide layer of 75% Gd and 25% Ra", "family": "dipole layers between amorphous silica and largely crystalline hafnia", "design": {"dopant": "Gd", "codopant": "Ra", "share": 25}, "added_cations_1e14_per_cm2": {"Gd": 5.44, "Ra": 1.81}, "method": "Learned potentials made this structure. NEP89 quenched the two films, and PET-MAD relaxed them, and then, with every mass set to 25 u, melted the middle of the stack at 5000 K, held it at 3200 K for 4.5 ps, cooled it to 1400 K in 9 ps and then to 100 K, and relaxed it. r²SCAN in VASP at 420 eV (PAW, Γ point, dipole correction) then relaxed it for up to 12 steps, towards 0.12 eV/Å. Atoms tagged 0 stayed where the potentials put them, and those tagged 2 moved as one body. A threshold shift is the vacuum step of a blank, which is the same stack with a layer of HfO₂, less this stack's. The learned potential is poor for open 4f shells, so it melted Y in place of Gd, and only the DFT relaxation tells the two apart. There Gd is trivalent, with its 4f electrons held in the core, so their levels are left out of the gap. Our DFT code has no PAW file of Eu, Gd or Yb with 4f in the core, so VASP calculated these cells. The undoped ones are our DFT code's.", "check_against_measurements": "This method missed its check: for six elements, differences between mean shifts were 0.32 V off, where 0.25 was allowed and predicting no change gives 0.44. That supports a large change's direction, and not its size. The other quantities are unchecked. Measured with Gd alone, in other stacks: about −0.35 V from a cap of unknown dose, though +0.11 V without the gate's silicon overlayer (Caraveo-Frescas et al., Applied Physics Letters, 2012). No measured shift was compared for Ra.", "limits": "There is no silicon channel, gate metal or fixed charge, and the layer was put at the interface by hand. The potentials have no explicit long-range electrostatics. PET-MAD's energies favour large dipoles more than r²SCAN's do, so it probably exaggerates differences between layers. The slab's free faces can set its gap. The melt's height is fixed by an assumed volume for each oxide, which the added thickness mostly repeats.", "note": "This is one small glass. Its step scatters from glass to glass by 0.6 to 1.2 V, depending on the layer, so only the mean of many is a prediction. A state's shares are of its weight inside VASP's PAW spheres, and another division would give other shares.", "zero_of_the_shifts": "The blank only adds HfO₂ to HfO₂, which should shift nothing, yet its vacuum step lies 0.26 ± 0.05 V from that of the stack with no layer, for an unknown cause. So the zero of these shifts is unsure by about that much, and those from the blank were mostly more negative than the measured ones.", "threshold_shift_of_all_cells_V": {"mean": -0.665, "standard_error": 0.073, "cells": 128, "mean_from_the_stack_with_no_layer": -0.4}, "r2SCAN": {"vacuum_step_hafnia_less_silica_eV": -1.196, "slab_gap_eV": 3.499, "highest_filled_state_shares": {"O": 0.96, "Si": 0.0, "Hf": 0.01, "Gd": 0.02, "Ra": 0.0}, "lowest_empty_state_shares": {"O": 0.19, "Si": 0.0, "Hf": 0.74, "Gd": 0.01, "Ra": 0.07}, "threshold_shift_V": -0.431, "largest_force_left_eV_per_angstrom": 0.099, "dopants": {"Gd": {"effective_coordination_number": 4.92, "oxygen_bond_angstrom": 2.283, "share_of_its_oxygens_on_Si": 0.52, "share_of_its_oxygens_on_Hf": 0.56}, "Ra": {"effective_coordination_number": 6.1, "oxygen_bond_angstrom": 2.772, "share_of_its_oxygens_on_Si": 0.14, "share_of_its_oxygens_on_Hf": 0.93}}, "Si_O_Si_bridges": 42, "oxygens_on_one_Si": 12, "O_O_bonds": 0}, "structure_from_the_learned_potentials": {"cell_angstrom": [10.5, 10.5, 30.0], "elements": "O O O Si O Si Si Si O O O O O O Si O Si Si O O O O O O Si O Si O O Si Si Si O Si O O O Si Si O O O O O O O O Si O O O Si O Si O O O O O O Si O Si O Si O Si O Si O Si O O O O O O O Hf O O O O O O Hf Hf Hf O Hf O Hf O O Hf O O O O O O O O O O Hf O O Hf O O O O Hf O Hf Hf O O O O Hf O Hf O O Hf O O O Hf Hf O O Hf Hf Hf Hf O Hf Hf O O Hf O O Gd O O Ra Gd O O Gd Ra O Gd O O O Gd O Gd", "tags": "1010001111111110011110001100010101011111001110111010111000000010011100001121121121221222111112221212112112221122111122222121122111112122222122211111111111111111111", "positions_angstrom": [[9.613, 3.106, 13.833], [4.009, 0.845, 5.992], [3.629, 6.295, 12.803], [4.506, 9.771, 6.106], [3.148, 3.468, 6.459], [2.521, 4.906, 7.055], [3.426, 4.768, 9.965], [9.07, 1.986, 10.068], [3.877, 8.953, 12.438], [9.97, 5.626, 10.732], [9.901, 4.505, 16.053], [1.977, 6.276, 14.869], [2.11, 5.401, 10.604], [5.843, 7.284, 11.664], [6.52, 0.628, 10.826], [4.399, 2.02, 8.352], [7.486, 9.611, 6.298], [4.25, 1.947, 9.952], [4.593, 9.915, 17.74], [3.324, 3.199, 10.385], [8.692, 0.078, 13.02], [7.993, 0.663, 6.156], [10.472, 0.589, 6.541], [8.596, 8.468, 5.884], [8.92, 7.359, 14.69], [7.462, 5.817, 10.082], [9.773, 7.464, 6.439], [3.448, 8.718, 5.395], [9.188, 4.302, 8.569], [4.697, 7.518, 12.788], [3.411, 1.947, 7.054], [8.735, 4.823, 10.032], [0.634, 7.739, 5.55], [4.224, 0.033, 12.164], [2.069, 1.305, 7.712], [1.948, 4.151, 13.125], [1.116, 6.68, 12.552], [9.674, 9.505, 12.357], [0.886, 6.367, 10.958], [8.072, 0.826, 10.649], [2.666, 6.396, 6.347], [0.243, 10.16, 8.937], [9.462, 8.912, 10.797], [5.79, 2.029, 10.436], [5.87, 0.282, 12.307], [9.349, 5.873, 6.367], [5.943, 9.875, 9.983], [2.218, 5.686, 13.36], [1.067, 7.714, 10.089], [8.902, 1.745, 8.435], [3.656, 0.619, 10.726], [9.834, 4.478, 7.08], [4.889, 5.261, 10.408], [8.905, 4.275, 14.737], [0.003, 1.941, 10.769], [1.863, 9.152, 7.235], [10.144, 7.732, 8.016], [6.03, 9.548, 5.525], [9.42, 3.087, 6.275], [0.948, 4.583, 7.229], [9.185, 1.55, 6.835], [3.348, 5.159, 8.412], [5.988, 6.435, 10.291], [7.209, 9.273, 7.861], [2.166, 7.961, 6.121], [8.563, 5.825, 14.246], [10.398, 8.643, 9.436], [8.376, 3.384, 10.664], [1.078, 0.036, 7.597], [4.611, 9.432, 7.704], [5.838, 8.989, 8.659], [5.655, 7.423, 9.047], [2.347, 1.273, 17.336], [7.241, 10.023, 18.442], [1.687, 4.258, 24.552], [4.762, 2.0, 19.025], [3.22, 9.688, 15.444], [4.126, 0.749, 24.602], [1.297, 7.768, 19.351], [10.495, 4.32, 21.001], [1.722, 2.512, 22.596], [9.021, 1.023, 16.168], [1.686, 0.758, 24.549], [6.938, 7.753, 24.553], [8.208, 4.437, 19.836], [5.563, 4.252, 23.079], [0.315, 4.255, 23.077], [8.231, 6.002, 24.177], [10.486, 6.246, 18.672], [9.436, 2.842, 20.092], [0.349, 9.355, 18.498], [9.365, 6.09, 20.446], [7.179, 2.402, 18.468], [4.128, 4.251, 24.603], [5.563, 0.751, 23.08], [9.376, 0.754, 24.605], [1.616, 1.876, 14.834], [1.724, 9.503, 22.595], [6.21, 0.407, 15.658], [9.379, 4.253, 24.602], [8.298, 7.807, 20.188], [5.683, 8.384, 20.596], [9.694, 2.506, 22.787], [4.462, 4.794, 18.444], [1.884, 4.17, 16.967], [8.23, 9.501, 24.178], [9.7, 9.506, 22.789], [4.446, 2.501, 22.789], [7.37, 9.559, 20.435], [5.461, 4.128, 20.959], [6.973, 6.004, 22.594], [9.698, 6.004, 22.784], [5.507, 7.348, 17.586], [3.37, 3.192, 17.873], [7.516, 3.578, 15.19], [0.951, 5.926, 16.643], [8.228, 2.503, 24.18], [4.448, 9.5, 22.787], [6.974, 9.498, 22.596], [6.938, 4.255, 24.55], [1.688, 7.752, 24.546], [5.972, 1.012, 17.576], [1.724, 6.0, 22.59], [2.13, 9.735, 17.275], [3.183, 6.868, 19.874], [4.448, 6.001, 22.787], [0.312, 0.757, 23.079], [5.719, 0.643, 20.974], [0.298, 7.502, 21.009], [2.051, 7.526, 17.354], [3.777, 5.006, 20.28], [6.433, 2.392, 20.341], [9.38, 7.751, 24.599], [2.73, 9.271, 19.28], [0.315, 7.752, 23.074], [5.566, 7.75, 23.08], [2.979, 6.0, 24.175], [2.978, 2.503, 24.178], [4.128, 7.75, 24.603], [4.541, 8.233, 19.02], [2.979, 9.5, 24.177], [6.972, 2.502, 22.597], [6.935, 0.752, 24.55], [3.376, 1.205, 15.216], [0.716, 9.963, 12.664], [9.529, 8.173, 13.409], [7.824, 1.42, 14.426], [3.561, 1.023, 13.247], [2.625, 3.552, 19.795], [6.952, 5.089, 17.415], [9.219, 9.549, 17.004], [0.029, 2.298, 18.673], [0.656, 9.776, 15.925], [0.944, 2.27, 12.703], [2.882, 0.987, 20.564], [10.169, 7.312, 15.751], [1.364, 8.6, 14.237], [7.849, 8.215, 15.573], [5.338, 7.608, 14.22], [8.301, 1.208, 20.602], [0.265, 2.368, 16.513], [4.581, 2.392, 16.39], [5.618, 8.743, 15.907]]}, "structure_after_r2SCAN": {"cell_angstrom": [10.5, 10.5, 30.0], "elements": "O O O Si O Si Si Si O O O O O O Si O Si Si O O O O O O Si O Si O O Si Si Si O Si O O O Si Si O O O O O O O O Si O O O Si O Si O O O O O O Si O Si O Si O Si O Si O Si O O O O O O O Hf O O O O O O Hf Hf Hf O Hf O Hf O O Hf O O O O O O O O O O Hf O O Hf O O O O Hf O Hf Hf O O O O Hf O Hf O O Hf O O O Hf Hf O O Hf Hf Hf Hf O Hf Hf O O Hf O O Gd O O Ra Gd O O Gd Ra O Gd O O O Gd O Gd", "tags": "1010001111111110011110001100010101011111001110111010111000000010011100001121121121221222111112221212112112221122111122222121122111112122222122211111111111111111111", "positions_angstrom": [[9.691, 2.971, 13.854], [4.009, 0.845, 5.992], [3.603, 6.247, 12.743], [4.506, 9.771, 6.106], [3.148, 3.468, 6.459], [2.521, 4.906, 7.055], [3.416, 4.749, 9.963], [9.09, 1.969, 10.065], [3.905, 8.894, 12.378], [9.95, 5.634, 10.723], [9.839, 4.391, 16.05], [1.999, 6.105, 14.867], [2.085, 5.378, 10.57], [5.861, 7.233, 11.648], [6.536, 0.621, 10.823], [4.399, 2.02, 8.352], [7.486, 9.611, 6.298], [4.257, 1.936, 9.954], [4.524, 9.745, 17.751], [3.322, 3.18, 10.38], [8.651, -0.013, 12.976], [7.993, 0.663, 6.156], [10.472, 0.589, 6.541], [8.596, 8.468, 5.884], [8.913, 7.211, 14.635], [7.45, 5.782, 10.036], [9.773, 7.464, 6.439], [3.448, 8.718, 5.395], [9.188, 4.302, 8.569], [4.687, 7.452, 12.744], [3.411, 1.947, 7.054], [8.734, 4.808, 10.031], [0.634, 7.739, 5.55], [4.239, -0.022, 12.15], [2.069, 1.305, 7.712], [2.007, 4.052, 13.06], [1.096, 6.588, 12.568], [9.633, 9.405, 12.342], [0.877, 6.347, 10.96], [8.083, 0.815, 10.634], [2.666, 6.396, 6.347], [0.243, 10.16, 8.937], [9.425, 8.867, 10.762], [5.799, 2.022, 10.435], [5.881, 0.265, 12.301], [9.349, 5.873, 6.367], [5.944, 9.874, 9.981], [2.227, 5.588, 13.336], [1.066, 7.71, 10.106], [8.902, 1.745, 8.435], [3.668, 0.601, 10.726], [9.834, 4.478, 7.08], [4.883, 5.239, 10.391], [8.908, 4.142, 14.69], [0.034, 1.902, 10.73], [1.863, 9.152, 7.235], [10.144, 7.732, 8.016], [6.03, 9.548, 5.525], [9.42, 3.087, 6.275], [0.948, 4.583, 7.229], [9.185, 1.55, 6.835], [3.348, 5.159, 8.412], [5.987, 6.407, 10.267], [7.209, 9.273, 7.861], [2.166, 7.961, 6.121], [8.598, 5.682, 14.165], [10.398, 8.635, 9.434], [8.407, 3.368, 10.673], [1.078, 0.036, 7.597], [4.611, 9.432, 7.704], [5.838, 8.989, 8.659], [5.655, 7.423, 9.047], [2.344, 1.115, 17.348], [7.135, 9.821, 18.42], [1.678, 4.036, 24.511], [4.741, 1.799, 19.017], [3.154, 9.536, 15.464], [4.117, 0.526, 24.561], [1.281, 7.57, 19.318], [10.422, 4.102, 20.964], [1.713, 2.289, 22.554], [8.836, 0.85, 16.129], [1.677, 0.536, 24.508], [6.93, 7.53, 24.512], [8.187, 4.302, 19.743], [5.554, 4.03, 23.038], [0.306, 4.032, 23.036], [8.223, 5.779, 24.136], [10.475, 6.071, 18.624], [9.355, 2.664, 20.001], [0.317, 9.154, 18.504], [9.357, 5.888, 20.389], [7.154, 2.194, 18.462], [4.12, 4.028, 24.562], [5.554, 0.528, 23.039], [9.367, 0.531, 24.564], [1.699, 1.749, 14.838], [1.715, 9.28, 22.554], [5.978, 0.29, 15.605], [9.37, 4.03, 24.561], [8.311, 7.643, 20.193], [5.674, 8.146, 20.59], [9.686, 2.283, 22.746], [4.415, 4.577, 18.456], [1.831, 4.024, 16.974], [8.221, 9.278, 24.137], [9.691, 9.284, 22.748], [4.438, 2.278, 22.748], [7.341, 9.361, 20.414], [5.428, 3.902, 20.94], [6.964, 5.781, 22.552], [9.689, 5.781, 22.742], [5.424, 7.141, 17.611], [3.276, 3.016, 17.894], [7.489, 3.458, 15.057], [0.927, 5.766, 16.609], [8.22, 2.28, 24.138], [4.439, 9.277, 22.746], [6.966, 9.275, 22.555], [6.929, 4.032, 24.508], [1.679, 7.529, 24.505], [5.896, 0.843, 17.576], [1.715, 5.777, 22.549], [2.094, 9.592, 17.308], [3.162, 6.672, 19.815], [4.44, 5.778, 22.745], [0.303, 0.534, 23.038], [5.708, 0.421, 20.958], [0.299, 7.278, 20.98], [1.992, 7.388, 17.301], [3.761, 4.817, 20.266], [6.372, 2.179, 20.313], [9.371, 7.529, 24.558], [2.684, 9.076, 19.28], [0.306, 7.53, 23.033], [5.558, 7.528, 23.038], [2.97, 5.778, 24.134], [2.969, 2.28, 24.137], [4.119, 7.528, 24.562], [4.504, 8.065, 19.029], [2.971, 9.277, 24.136], [6.963, 2.279, 22.555], [6.926, 0.529, 24.508], [3.432, 1.039, 15.254], [0.678, 9.841, 12.667], [9.432, 8.067, 13.351], [7.651, 1.282, 14.368], [3.572, 0.904, 13.276], [2.607, 3.365, 19.817], [6.824, 4.832, 17.317], [9.16, 9.378, 17.018], [-0.049, 2.123, 18.594], [0.598, 9.759, 15.97], [1.008, 2.146, 12.688], [2.895, 0.771, 20.587], [10.215, 7.205, 15.642], [1.346, 8.501, 14.295], [7.834, 7.993, 15.586], [5.307, 7.504, 14.183], [8.277, 0.992, 20.548], [0.201, 2.152, 16.41], [4.552, 2.296, 16.435], [5.598, 8.551, 15.937]]}, "run_times": ["melt and quench of 2 cells with the learned potential PET-MAD, 64 runs (163 atoms): 2,218 to 5,334 s each on 4 vCPUs (AMD EPYC, Intel Xeon).", "r²SCAN relaxation in VASP, 128 runs (163 atoms): 1,166 to 4,806 s each on 16 vCPUs (AMD EPYC, Intel Xeon).", "HSE06 single point in VASP, 4 runs (163 atoms): 1,309 to 2,585 s each on 16 vCPUs (AMD EPYC, Intel Xeon)."]}